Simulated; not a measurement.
{"formula": "YMo2SbO9", "space_group": "C2/c", "property": "point defect", "of": {"defect": "Sb on Y's site", "site": ["Y", "4e", 0, 0.6714, 0.25]}, "method": {"name": "r²SCAN supercell at one k-point, searched from several starting structures in PBEsol, relaxed in VASP, given its energies by single points in our DFT code, corrected for its size, and set against HSE06's band edges", "program": "VASP 6.6.1 for the supercells' structures, with our DFT code for their energies, our DFT code for the band edges and the permittivity, and pydefect 0.10.1 for the correction", "known_error": "This sort of defect wasn't checked systematically, but donors' levels deeper than 0.1 eV were 0.4 eV from measured ones on average, and anion vacancies' 0.6 eV; formation energies were 0.5 eV off for Schottky and Frenkel pairs, nearly all in halides, and a like calculation of neutral oxygen vacancies was 0.8 eV off. All those tests but the oxygen vacancies' had VASP's energies for the supercells, and not our DFT code's. The cells weren't relaxed again in our DFT code, which would usually change the energies only slightly."}, "notes": ["O₂ is taken as no richer than at 1000 K and 1 bar, and all else is at 0 K.", "Only the nearest neighbours are listed, so longer bonds may be left out. In such a compound of Mo, HSE06's gap may be too wide as well as too narrow, and the levels' depths err with it. The edges' error also passes into the formation energies of charged states, and of those with a shallow or localised carrier.", "The remaining notes are on the crystal's structure and ground state.", "In a wide-gap oxide of Ti, V, Nb, Ta, Mo or W, the gap in r²SCAN is typically 0 to 15% below the measured edge of absorption, by our tests."], "caution": "Some of these results are doubtful; see the notes after them.", "structure": {"cell": {"a": 12.914, "b": 14.119, "c": 10.712, "beta": 123.86}, "sites": [["Y", "4e", 0, 0.1258, 0.25], ["Y", "4e", 0, 0.6714, 0.25], ["Mo", "8f", 0.1533, 0.1067, 0.0267], ["Mo", "8f", 0.2464, 0.1879, 0.6957], ["Sb", "8f", 0.135, 0.4822, 0.5343], ["O", "8f", 0.0182, 0.4416, 0.6011], ["O", "8f", 0.0806, 0.0147, 0.899], ["O", "8f", 0.0831, 0.2141, 0.9341], ["O", "8f", 0.1176, 0.263, 0.2729], ["O", "8f", 0.1343, 0.0883, 0.176], ["O", "8f", 0.1402, 0.1648, 0.5046], ["O", "8f", 0.1791, 0.269, 0.7549], ["O", "8f", 0.1876, 0.4085, 0.9231], ["O", "8f", 0.2133, 0.4232, 0.2013]], "relaxed_in": "r²SCAN", "starting_structure": "a calculated one from the Materials Project"}, "values": {"host_band_gap_eV": 4.23, "stable_charges": [0], "further_charges_may_be_stable": true, "transition_levels": [], "formation_energy_with_fermi_level_at_valence_band_top_eV": {"0": 0.78}, "formation_energy_with_fermi_level_in_mid_gap_eV": 0.78, "growth_for_these_energies": {"favours_the_defect": "most", "chemical_potentials_from_elements_at_0_K_eV": {"Sb": -0.79, "Y": -7.89}, "in_equilibrium_with": ["solid MoSb₂O₆ from the Materials Project", "solid SbO₂ from the Materials Project", "solid Mo₁₀Sb₂O₃₁ from the Materials Project"]}, "opposite_growth": {"chemical_potentials_from_elements_at_0_K_eV": {"Sb": -0.59, "Y": -7.3}, "in_equilibrium_with": ["solid Y₂Mo₃O₁₂ (structure by analogy)", "solid Y₃Sb₅O₁₂ from the Materials Project"], "adds_to_formation_energy_eV": 0.39}}, "ground_state": {"method": "r²SCAN", "program": "our DFT code", "energy_above_hull_meV_per_atom": 0, "magnetic_order": "none"}, "notes_on_the_results": {"notes": ["Charges from +2 to −2 were calculated, in a supercell of 52 atoms whose images lie 9.6 Å apart. There, at one mean-value k-point, away from Γ, VASP relaxed 19 defect structures with PBEsol, and then, with r²SCAN, the best at each charge that the defect held. A relaxation stops, often at its first step in the second functional, once it is predicted to gain under 4 meV more in the first or 8 meV in the second, and that gain is counted. One that runs out of steps may have up to 50 meV left. The size correction (after Kumagai and Oba) uses a static permittivity of 9.2 to 13.6 by axis. Of two sites it is on the one that is lowest at a charge of +2, by 0.62 eV in PBEsol. Its other charges were started only there, and on another site its levels may differ.", "Aligned by the mean electrostatic potential, HSE06's valence-band top lies 0.44 eV below r²SCAN's, and its conduction-band bottom 0.36 eV above r²SCAN's, whose gap is 3.43 eV with the supercell's settings. These values leave out spin–orbit coupling, which hardly changes the ground state's gap. Unless it is said below, a deep level stays put while those edges move, so its depth changes by that edge's shift.", "The formation energies and levels are from single points in our DFT code with r²SCAN, at the same k-point, on the structures that VASP relaxed: the perfect cell's and the defect's at charges of +2, +1, 0 and −1. The elements' energies are our DFT code's too, as the chemical potentials are. The structures, the spins, the orbitals that decide which states count and the relaxation that follows a capture are VASP's. So are r²SCAN's own gap and band edges above.", "It isn't clear whether one of its orbitals shifts with a band edge from r²SCAN to HSE06, which leaves its acceptor level (between 3.76 and 4.23 eV above the valence-band top) unsettled.", "At a charge of +2, it has 8 O at 2.05 to 2.43 Å, where Y had 8 O at 2.30 to 2.43 Å. At a charge of 0, it has 7 O at 2.15 to 2.63 Å, where Y had 8 O at 2.30 to 2.43 Å (of which 1 O is now 2.63 Å away), and lies 0.3 Å off the site.", "The following capture's numbers are only for information, and aren't settled, since the energy of one of its two charges isn't. At a charge of +2 the defect can capture an electron from the conduction-band bottom, which frees 2.66 eV. The atoms then move, by 3.3 amu^½ Å in mass-weighted distance, and give 0.87 eV to phonons, so the emission peaks at 1.79 eV. Of that relaxation, 0.23 eV is the correction for the cell's size, mostly for the ions' polarisation beyond it. The motion and its forces are only those within the cell. By the forces that set off that motion, the phonons' mean energy is 69 meV, and so the Huang–Rhys factor is 13. That makes the band 0.58 eV wide at half its height in the cold, and 0.62 eV at 300 K. The two states' parabolas cross 0.92 eV up, which is the classical barrier to capture without light. Any error in HSE06's gap passes into these energies. This capture is at the level (+2/+1), 1.57 eV above the valence-band top and 2.66 eV below the conduction-band bottom. That isn't among the levels above, since the state at a charge of +1 misses being stable by 0.28 eV where it comes nearest. In that state, with one unpaired electron, it has 8 O at 2.17 to 2.50 Å, where Y had 8 O at 2.30 to 2.43 Å.", "These further numbers aren't settled. A state at a charge of −1 isn't counted, since a carrier is too loosely held for this method to be trusted on its energy. If it is counted, then by r²SCAN's own states, at +2, +1, 0 and −1, (0/−1) lies 0.11 eV below the conduction-band bottom. A carrier in a wide orbital is counted from its band edge there, and moves with it from r²SCAN to HSE06. The energy of so spread an electron depends on the cell. At its one k-point, the perfect crystal's lowest empty level lies 0.13 eV above the conduction-band bottom.", "At a charge of +2, but for the move of the valence-band top to HSE06's, holes are bound hardly more deeply than in the perfect crystal, if at all, and may lie on the host. So that charge isn't counted. Whether a charge more positive than 0 is stable isn't known, since that turns on an energy that this method can't give.", "These numbers aren't settled, and are only for information. With the Fermi level at the valence-band top, the formation energy came out at −1.81 eV at a charge of +2 and −0.24 eV at +1. Counted from the valence-band top, the runs put the level (+2/0) at 1.29 eV."]}, "run_times": {"this_property": ["Our DFT code, r²SCAN single point (52 atoms, 18 k-points): 14 s on 16 vCPUs (AMD EPYC).", "Our DFT code, HSE06 single point with band energies (52 atoms, 8 k-points, bands at 2 k-points): 4.5 min on 32 vCPUs (AMD EPYC).", "Our DFT code, r²SCAN single point with band energies (52 atoms, 3×3×3 k-mesh, bands at 4 k-points): 19 s on 16 vCPUs (AMD EPYC).", "Our DFT code, r²SCAN DFPT Γ-point phonons, permittivity and Born charges with their ground state (52 atoms, 18 k-points, further k-points of its own for the field's response): 5.3 min on 16 vCPUs (AMD EPYC).", "pydefect, finite-size charge corrections, 19 runs: 2 s each on 4 vCPUs (Intel Xeon), summing to 38 s.", "Our DFT code, r²SCAN single point, 5 runs (52 atoms, 1 k-point): from 17 s (charged cell) to 54 s (spin-polarised, charged cell) on 4 vCPUs (Intel Xeon), summing to 3.0 min.", "Its runs, timed or not, include those on the perfect crystal, and any on an element, but not those behind its hull of competing phases."]}}